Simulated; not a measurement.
{"formula": "WIr5Ga4", "space_group": "P4/mmm", "property": "Bader charges", "method": {"name": "r²SCAN, with Bader's analysis of the density", "program": "our DFT code", "known_error": "In our tests on over 100 crystals, our DFT code's and VASP's mean charges of an element differed by 0.01 e in the median, and by about 0.3 e at most, in perchlorates, where our DFT code's match a calculation with all the electrons."}, "notes": ["A Bader charge is not an oxidation state: in a salt it's usually smaller, and in an alloy it also counts how the atoms share the space.", "Our own script averages the atoms' charges, and gives any maximum of the density on a bond between two like atoms of a non-metal or metalloid to those atoms.", "Electrons between the atoms, as in an electride, count as an atom's unless the density has a maximum there.", "The values leave out spin–orbit coupling."], "structure": {"cell": {"a": 2.887, "c": 16.861}, "sites": [["W", "1a", 0, 0, 0], ["Ir", "1d", 0.5, 0.5, 0.5], ["Ir", "2h", 0.5, 0.5, 0.1093], ["Ir", "2h", 0.5, 0.5, 0.3044], ["Ga", "2g", 0, 0, 0.2089], ["Ga", "2g", 0, 0, 0.4028]], "relaxed_in": "r²SCAN", "starting_structure": "a calculated one from the Alexandria database"}, "values": {"mean_charges_e": {"W": 1.04, "Ir": -0.89, "Ga": 0.86}, "mean_basin_volumes_Å3": {"W": 13.2, "Ir": 17.6, "Ga": 9.8}}, "ground_state": {"method": "r²SCAN", "program": "our DFT code", "energy_above_hull_meV_per_atom": 66, "magnetic_order": "none"}, "run_times": {"this_property": ["Our DFT code, r²SCAN single point with Bader charges (10 atoms, 576 k-points): 18 s on 4 vCPUs (AMD EPYC)."]}}